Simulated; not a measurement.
{"material": "amorphous Al₂O₃", "defect": "V in place of Al", "method": "These results are calculated by density functional theory, in the hybrid HSE06 unless a key names another functional. The film is modelled by 6 periodic cells, with no surface, which were chosen from 8 for a low energy and a wide gap. First the learned potential PET-MAD-S 1.6 quenched them from the melt at about 60 K/ps, with springs to keep hot anions from pairing. r²SCAN then aged each by keeping whichever of over 100 local disturbances lowered it, and r²SCAN+rVV10 relaxed it to zero stress. Plain r²SCAN then relaxed its atoms once more. Each site is a random Al atom of a cell. The film only relaxes about the defect, and isn't melted or annealed with it, so an impurity that was there during growth may be bonded otherwise. Our plane-wave PAW DFT code relaxed each charge at fixed volume and spin, first in r²SCAN (500 eV) from distorted starts and from the neighbouring charges' structures, and then in HSE06 (450 eV) from the best of those, at the k-point (¼, ¼, ¼), with Γ too for the band edges. Spin–orbit coupling and zero-point motion are left out. Charged cells have Kumagai and Oba's correction, and vertical levels that of Gake et al., both in our own code, with the film's dielectric constants from perturbation theory in r²SCAN, at Γ in one to three of its cells.", "known_error": "In our tests, mostly on vacancies, H and main-group guests in oxides and nitrides, a site's thermodynamic level in HSE06 moved by 0.05 eV in VASP at the same structures (root mean square), by 0.2 in a cell four times as large, and by 0.2 with 60% more starts, which moved a mean of six sites by 0.1. Most hardly moved, and a few by 1 eV or more. Those starts moved HSE06's vertical levels by 0.4 eV, and formation energies in both HSE06 and r²SCAN by 0.2, apart from two sites in Si₃N₄. Where we compared them, HSE06's gaps of such cells lay from about 1.5 eV under measured ones (SiO₂ and AlN) to about 1 over (Nb₂O₅), so whether a level near an edge is in a real film's gap isn't settled.", "check_against_measurements": "In HSE06, eleven vertical levels in amorphous oxides were 0.9 eV from measured absorption, photoemission and detrapping energies (root mean square), which misses our bar of 0.6, though an absorption also has the attraction that these leave out. The error in a change was 1.2 eV, against 2.1 for predicting none. HSE06's thermodynamic levels in two silicate glasses failed against redox potentials in melts: under 80% of pairs were in order, and changes were worse than predicting none. A melt compensates each charge and these cells don't, and the errors follow the defect's charge, by about 1 eV for each unit.", "definitions": "A level is the Fermi level at which two relaxed charges are equal in energy, whatever barrier lies between them. A vertical level keeps the atoms of its first charge, and has no attraction between electron and hole. Each method's edges are its own highest filled and lowest empty levels of the same cell with nothing added. They can be tail states, and they and the film's own traps can lie on the miscoordinated atoms that a fast quench leaves. U is the level at which a charge gains an electron less that at which it loses one. It is given only at sites where every carrier is on or beside the defect, and the spin on the V changes in both steps with no bond between anions made or broken, so its mean needn't be the difference of the mean levels. A carrier counts as spread if under about half of it lies in a sphere of 15 atoms' volume. So small a cell can't hold a shallow, hydrogen-like state. A state with no unpaired electron is spin-restricted. Each method has its own state of each charge, which is the lowest that it found, except that one with a spread carrier has to be 0.7 eV lower to count, and one with a carrier trapped elsewhere 0.5 eV. Charges that weren't tried can be lower, as the film itself can trap further carriers. A bond is any contact within 0.45 Å of the covalent radii's sum that no third atom bridges at over 80°. Formation energies have the Fermi level at the method's own valence edge, and exchange atoms with bcc V and fcc Al. They leave out what the glass itself gained, where undoing the defect shows a gain. If the V held all the change, its formal valence would be the charge plus 3. An atom's spin or share is that in its Voronoi cell.", "charges_tried": ["+2", "+1", "0", "−1"], "site": "5 of 6", "place_angstrom": [3.32, 0.72, 3.01], "bonds_of_the_Al_that_was_there_in_r2scan": "O at 1.80, O at 1.81, O at 1.85, O at 1.88, O at 1.98 Å", "the_host_cells_atoms_by_number_of_bonds_in_r2scan": {"Al": {"4": 24, "5": 18, "6": 2}, "O": {"2": 4, "3": 58, "4": 4}}, "structure_before_relaxing_made_from_the_r2scan_host": {"lattice_angstrom": [[10.76, 0.053, -0.124], [0.053, 10.451, 0.085], [-0.123, 0.085, 10.452]], "positions_angstrom": {"Al1": [5.57, 2.21, 2.63], "Al2": [6.56, 7.58, 10.44], "Al3": [8.26, 2.24, 7.97], "Al4": [1.29, 0.27, 4.81], "Al5": [3.82, 8.8, 1.04], "Al6": [1.55, 2.89, 6.32], "Al7": [9.18, 9.46, 0.87], "Al8": [4.74, 8.93, 8.48], "Al9": [1.46, 7.59, 5.53], "Al10": [5.71, 5.03, 8.74], "Al11": [4.79, 2.95, 6.31], "Al12": [0.52, 2.79, 3.82], "Al13": [7.01, 4.79, 1.19], "Al14": [9.42, 7.19, 7.05], "Al15": [5.37, 8.27, 4.06], "Al16": [2.75, 3.85, 2.06], "Al17": [10.48, 10.25, 8.64], "Al18": [10.44, 5.08, 5.86], "Al19": [2.83, 6.94, 2.74], "Al20": [4.54, 10.47, 5.92], "Al21": [7.46, 10.22, 8.78], "Al22": [10.41, 4.63, 1.31], "Al23": [8.62, 9.51, 6.16], "Al24": [3.4, 6.16, 10.21], "Al25": [3.14, 4.82, 4.74], "Al26": [3.12, 3.59, 9.37], "Al27": [5.78, 2.25, 10.0], "Al28": [2.93, 1.21, 8.31], "Al29": [8.92, 5.18, 9.27], "Al30": [6.13, 7.31, 6.44], "Al31": [8.54, 0.95, 3.16], "Al32": [6.01, 5.14, 3.85], "Al33": [3.06, 6.56, 7.48], "Al34": [6.32, 10.14, 1.97], "Al35": [1.05, 0.19, 1.58], "Al36": [1.97, 8.87, 8.66], "Al37": [7.49, 4.44, 6.65], "Al38": [0.41, 7.01, 9.93], "Al39": [7.26, 1.35, 5.45], "Al40": [8.61, 3.69, 3.66], "Al41": [7.81, 7.52, 2.64], "Al42": [0.09, 2.44, 9.64], "Al43": [0.0, 8.19, 3.4], "O44": [5.49, 1.46, 5.67], "O45": [1.37, 1.04, 3.14], "O46": [6.76, 8.82, 3.2], "O47": [6.01, 1.39, 1.1], "O48": [0.59, 1.65, 5.54], "O49": [2.71, 6.13, 5.79], "O50": [1.42, 7.17, 3.69], "O51": [3.29, 5.27, 3.04], "O52": [8.05, 2.66, 6.27], "O53": [7.42, 4.56, 4.71], "O54": [8.45, 0.11, 4.7], "O55": [7.04, 1.45, 9.08], "O56": [8.14, 3.91, 8.41], "O57": [0.55, 8.76, 9.71], "O58": [2.18, 8.19, 7.05], "O59": [5.66, 6.67, 4.78], "O60": [8.12, 8.06, 0.96], "O61": [2.06, 6.72, 9.09], "O62": [5.58, 8.93, 0.88], "O63": [3.78, 5.03, 8.49], "O64": [10.69, 9.37, 1.88], "O65": [9.83, 6.63, 8.74], "O66": [9.94, 9.14, 7.24], "O67": [5.09, 0.41, 3.1], "O68": [5.96, 3.98, 10.24], "O69": [1.73, 2.61, 9.02], "O70": [7.2, 2.04, 3.66], "O71": [0.63, 9.15, 4.82], "O72": [3.06, 0.19, 4.79], "O73": [4.6, 7.49, 7.51], "O74": [3.69, 2.42, 2.53], "O75": [8.96, 9.92, 9.63], "O76": [0.31, 1.04, 0.32], "O77": [3.44, 9.02, 9.66], "O78": [9.87, 1.58, 8.32], "O79": [6.56, 5.89, 7.41], "O80": [1.49, 0.12, 8.21], "O81": [6.68, 6.2, 2.35], "O82": [2.82, 10.17, 1.64], "O83": [3.09, 4.43, 0.42], "O84": [3.17, 2.38, 6.88], "O85": [5.46, 9.03, 5.64], "O86": [3.96, 8.22, 3.06], "O87": [7.87, 7.94, 6.38], "O88": [8.11, 0.08, 1.75], "O89": [8.69, 4.37, 1.95], "O90": [10.12, 4.03, 10.1], "O91": [0.2, 6.18, 1.0], "O92": [7.58, 5.92, 10.23], "O93": [5.14, 6.53, 10.01], "O94": [4.21, 10.43, 7.67], "O95": [2.98, 7.2, 1.03], "O96": [8.94, 5.47, 6.64], "O97": [10.19, 4.22, 4.36], "O98": [4.72, 4.14, 5.0], "O99": [0.75, 4.2, 7.04], "O100": [7.59, 0.22, 7.0], "O101": [0.03, 6.78, 6.06], "O102": [9.26, 7.51, 3.5], "O103": [5.93, 3.94, 2.46], "O104": [5.82, 3.59, 7.51], "O105": [4.11, 2.1, 9.4], "O106": [0.99, 3.67, 2.22], "O107": [6.44, 8.82, 8.99], "O108": [2.01, 3.51, 4.68], "O109": [9.7, 2.19, 3.15], "V110": [3.32, 0.72, 3.01]}}, "gap_in_hse06_ev": 5.31, "gap_in_r2scan_ev": 4.22, "levels": [{"charges": "+2/+1", "above_valence_edge_in_hse06_ev": 0.35, "below_conduction_edge_in_hse06_ev": 4.96, "above_valence_edge_in_r2scan_ev": -0.01}, {"charges": "+1/0", "above_valence_edge_in_hse06_ev": 1.61, "below_conduction_edge_in_hse06_ev": 3.7, "above_valence_edge_in_r2scan_ev": 1.08}, {"charges": "0/−1", "above_valence_edge_in_hse06_ev": 4.35, "below_conduction_edge_in_hse06_ev": 0.97, "above_valence_edge_in_r2scan_ev": 3.56}], "vertical_levels": [{"from_charge": "+2", "to_charge": "+1", "above_valence_edge_in_hse06_ev": 1.76, "below_conduction_edge_in_hse06_ev": 3.55}, {"from_charge": "+1", "to_charge": "0", "above_valence_edge_in_hse06_ev": 3.0, "below_conduction_edge_in_hse06_ev": 2.31}, {"from_charge": "0", "to_charge": "+1", "above_valence_edge_in_hse06_ev": 0.29, "below_conduction_edge_in_hse06_ev": 5.02}, {"from_charge": "0", "to_charge": "−1", "above_valence_edge_in_hse06_ev": 5.79, "below_conduction_edge_in_hse06_ev": -0.48, "notes_on_hse06": ["Here it lies within the conduction band."]}, {"from_charge": "−1", "to_charge": "0", "above_valence_edge_in_hse06_ev": 2.87, "below_conduction_edge_in_hse06_ev": 2.44}], "u_by_charge_in_hse06_ev": {"+1": 1.26, "0": 2.73}, "states_in_hse06": [{"charge": "+2", "unpaired_electrons": 0, "lowest_of_the_charges_tried_at_fermi_levels": "below 0.35 eV", "formation_energy_in_r2scan_ev": 0.88, "correction_included_in_hse06_ev": 1.04, "bonds_of_the_added_V": "O at 1.61, O at 1.78, O at 1.82, O at 1.84, O at 2.06 Å", "other_minima": [{"uncorrected_energy_over_this_in_hse06_ev": 0.15, "unpaired_electrons": 2, "carriers": "some trapped elsewhere in the film"}], "unpaired_electrons_tried_in_either_method": [0, 2], "starts": {"HSE06": 2, "r²SCAN": 14}, "largest_force_ev_per_angstrom": 0.031, "relaxed_positions_of_atoms_that_moved_over_0.15_angstrom": {"Al1": [5.67, 2.32, 2.49], "Al11": [4.8, 2.9, 6.48], "Al18": [10.58, 5.2, 5.89], "Al27": [5.7, 2.3, 9.82], "Al34": [6.47, 10.12, 1.83], "Al37": [7.65, 4.48, 6.55], "Al40": [8.82, 3.99, 3.61], "O52": [7.79, 2.67, 6.29], "O67": [4.86, 0.22, 2.97], "O70": [6.92, 1.73, 3.62], "O79": [6.43, 5.64, 7.27], "O89": [8.76, 4.5, 1.91], "O97": [10.36, 4.4, 4.35], "O98": [4.8, 4.13, 5.18], "O104": [5.55, 3.27, 8.0], "O105": [3.94, 2.02, 9.59], "O109": [9.57, 2.35, 3.28]}}, {"charge": "+1", "unpaired_electrons": 1, "carriers": "on or beside the defect", "lowest_of_the_charges_tried_at_fermi_levels": "above 0.35 eV and below 1.61 eV", "formation_energy_in_r2scan_ev": 0.87, "correction_included_in_hse06_ev": 0.31, "bonds_of_the_added_V": "O at 1.77, O at 1.82, O at 1.87, O at 1.88, O at 2.05 Å", "atoms_with_most_spin": [{"atom": "V110", "spin": 0.95}], "unpaired_electrons_tried_in_either_method": [1], "starts": {"HSE06": 1, "r²SCAN": 8}, "largest_force_ev_per_angstrom": 0.045, "relaxed_positions_of_atoms_that_moved_over_0.15_angstrom": {"Al11": [4.8, 2.9, 6.46], "Al27": [5.72, 2.3, 9.86], "Al37": [7.63, 4.49, 6.56], "Al40": [8.73, 3.81, 3.62], "O52": [7.88, 2.68, 6.3], "O79": [6.44, 5.67, 7.27], "O98": [4.79, 4.13, 5.17], "O104": [5.58, 3.31, 7.93], "O105": [3.97, 2.03, 9.56]}}, {"charge": "0", "unpaired_electrons": 2, "carriers": "on or beside the defect", "lowest_of_the_charges_tried_at_fermi_levels": "above 1.61 eV and below 4.35 eV", "formation_energy_in_r2scan_ev": 1.95, "bonds_of_the_added_V": "O at 1.90, O at 1.91, O at 1.94, O at 1.96, O at 2.09 Å", "atoms_with_most_spin": [{"atom": "V110", "spin": 1.83}], "unpaired_electrons_tried_in_either_method": [0, 2], "starts": {"HSE06": 1, "r²SCAN": 10}, "largest_force_ev_per_angstrom": 0.026, "relaxed_positions_of_atoms_that_moved_over_0.15_angstrom": {"O67": [5.24, 0.44, 3.16]}}, {"charge": "−1", "unpaired_electrons": 3, "carriers": "on or beside the defect", "lowest_of_the_charges_tried_at_fermi_levels": "above 4.35 eV", "formation_energy_in_r2scan_ev": 5.51, "correction_included_in_hse06_ev": 0.15, "bonds_of_the_added_V": "O at 2.01, O at 2.10, O at 2.10, O at 2.11, O at 2.14, O at 2.57 Å", "atoms_with_most_spin": [{"atom": "V110", "spin": 2.66}], "unpaired_electrons_tried_in_either_method": [1, 3], "starts": {"HSE06": 1, "r²SCAN": 11}, "largest_force_ev_per_angstrom": 0.021, "relaxed_positions_of_atoms_that_moved_over_0.15_angstrom": {"Al5": [3.79, 8.85, 0.86], "O67": [5.35, 0.44, 3.24], "O72": [3.01, 0.14, 5.07], "O77": [3.46, 8.89, 9.53], "O82": [2.72, 10.14, 1.28], "O86": [3.87, 8.4, 3.22], "V110": [3.35, 0.47, 3.01]}}]}